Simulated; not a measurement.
{"formula": "AlV2O4", "space_group": "I4_1/amd", "property": "core-level binding energy in X-ray photoemission", "of": {"line": "Al 2p3/2"}, "method": {"name": "r²SCAN+U (U = 1 eV on V) without the valence electrons' spin–orbit coupling, with a core electron lifted to the Fermi level on one atom in a supercell of 56 atoms, and the valence electrons relaxed (ΔSCF)", "program": "dft", "known_error": "We have set no line with a U against a measurement. Without one, r²SCAN's own energies in crystals with a gap were usually too high, by up to 1.3 eV for a 1s line and 3.8 for others."}, "notes": ["The spins were started in the crystal's antiferromagnetic order.", "The energies are the calculation's own, with no measured line to set their scale. In the supercell, the DFT code's search for a lower state of the electrons was off. Satellites, vibrations and surfaces are left out.", "The remaining notes are on the crystal's structure and ground state.", "r²SCAN+U can choose the wrong magnetic order, or give one to a crystal that really has none."], "caution": "Some of these results are doubtful; see the notes after them.", "values": {"binding_energy_from_the_fermi_level_eV": 75.44, "counted_from": "the Fermi level"}, "structure": {"origin_choice": 2, "cell": {"a": 5.807, "c": 8.381}, "sites": [["Al", "4a", 0, 0.75, 0.125], ["V", "8d", 0, 0, 0.5], ["O", "16h", 0, -0.0014, 0.2494]], "relaxed_in": "r²SCAN+U (U = 1 eV on V)", "starting_structure": "a calculated one from the Materials Project"}, "ground_state": {"method": "r²SCAN+U", "program": "dft", "energy_above_hull_meV_per_atom": 0, "magnetic_order": "antiferromagnetic"}, "notes_on_the_results": {"notes": ["A magnetic oxide or halide that has no gap here may be a false metal, whose orbitals can rearrange throughout the supercell once the hole lowers the symmetry, and so make the hole too cheap. A cell of 14 atoms gives the same cost within 0.1 eV, which shows no sign of such a rearrangement. It doesn't tell whether the real crystal has a gap.", "The remaining notes are on the crystal's structure and ground state.", "The crystal comes out as a metal with its U, which suits insulators: a U favours moments, and an order of charges or orbitals that would open a gap can be missed."]}, "run_times": {"this_property": ["r²SCAN+U single point, 2 runs (14 atoms, spin-polarised): 27 s (200 k-points) and 29 s (6×6×6 k-mesh) on 4 vCPUs (Intel Xeon).", "r²SCAN+U ΔSCF core-level binding energy from a ground state and a core-hole run, 2 runs (spin-polarised): 31 s (14 atoms, 200 k-points) and 2.4 min (56 atoms, 54 k-points) on 16 vCPUs (AMD EPYC).", "r²SCAN single point (14 atoms, 6×6×6 k-mesh, spin-polarised): 57 s on 4 vCPUs (Intel Xeon).", "r²SCAN ΔSCF core-level binding energy from a ground state and a core-hole run (56 atoms, 54 k-points, spin-polarised): 2.4 min on 16 vCPUs (AMD EPYC).", "Together these used 93 vCPU-minutes."]}}